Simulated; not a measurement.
{"formula": "NiCO3", "space_group": "R-3c", "property": "the elastic constants, and the bulk, shear and Young's moduli", "method": {"name": "small strains, starting from the crystal as relaxed in vdW-DF2", "program": "VASP 6.6.1", "run_in": "vdW-DF2", "as_run": ["VASP strained the relaxed crystal, in vdW-DF2."], "by_quantity": ["bulk modulus: vdW-DF2, Hill's mean"], "in_general": "The cell is strained slightly along each independent direction, its atoms are relaxed, and the elastic constants are read from the stresses, in the ground state's own method and magnetic order. The moduli are Hill's means for a dense polycrystal at 0 K. They say how a perfect crystal gives at first, and nothing of when it yields or breaks. Our DFT code, VASP or ABINIT gives the forces and stresses, and our own scripts fit the constants to them. Outside our DFT code they also relax the atoms, and they correct VASP's stress for its cutoff."}, "notes": ["VASP strained the relaxed crystal, in vdW-DF2."], "values": {"bulk_modulus_in_GPa": 116, "shear_modulus_in_GPa": 63, "Young's_modulus_in_GPa": 159}, "structure": {"cell": {"a": 4.715, "c": 15.123}, "sites": [["Ni", "6b", 0, 0, 0], ["C", "6a", 0, 0, 0.25], ["O", "18e", 0.276, 0, 0.25]], "relaxed_in": "vdW-DF2", "starting_structure": "a measured one from the Crystallography Open Database"}, "notes_on_the_results": {"notes": ["Elastic constants in GPa (atoms relaxed under strains of about 1%, x along a and y in the plane of a and b): C₁₁ = 248, C₁₂ = 84.2, C₁₃ = 69.1, C₃₃ = 146, C₄₄ = 53.4, C₁₄ = 15.6.", "A polycrystal, by Hill's mean: bulk modulus 116 GPa, shear modulus 62.5 GPa, Young's modulus 159 GPa, Poisson's ratio 0.27."]}, "run_times": {"this_calculation": ["The learned potential PET-OMat, finite-difference Hessian to precondition DFT's relaxation, 5 runs (10 atoms): 9 to 10 s each on 4 vCPUs (AMD EPYC), summing to 48 s.", "VASP, vdW-DF2 relaxation in a fixed cell for the elastic constants, 5 runs (10 atoms, 200 k-points, spin-polarised): from 3.4 min (2 steps) to 7.0 min (3 steps) on 16 vCPUs, summing to 28 min.", "Together these used 7.5 vCPU-hours."]}}